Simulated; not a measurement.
{"formula": "MgCdTeSe", "space_group": "R3m", "property": "point defect", "of": {"defect": "Se vacancy"}, "method": {"name": "DD-RSH-CAM supercell at one k-point, with the atoms held where r²SCAN+rVV10 left them after a search in PBEsol, and corrected for its size", "program": "VASP 6.6.1, with our DFT code for the band gap and the permittivities, and pydefect 0.10.1 for the correction", "known_error": "Seven anion vacancies' levels were 0.2 eV from measured ones on average."}, "notes": ["Charges from +2 to −2 were calculated, in a supercell of 48 atoms whose images lie 11.7 Å apart. There, at one mean-value k-point, away from Γ, VASP relaxed 13 defect structures with PBEsol, and then, with r²SCAN+rVV10, the best at each charge that the defect held. A relaxation stops, often at its first step in the second functional, once it is predicted to gain under 4 meV more in the first or 8 meV in the second, and that gain is counted. One that runs out of steps may have up to 50 meV left. The size correction (after Kumagai and Oba) uses a static permittivity of 8.5.", "VASP then ran DD-RSH-CAM on four of the defect's structures and on the perfect cell, with the atoms held. Those are the states that were stable in r²SCAN or might become so, and the hybrid hasn't tested any other charge. The valence-band top is the perfect cell's highest level, moved by r²SCAN's step from its k-point to the true top, and the gap of 2.4 eV is DD-RSH-CAM's by our DFT code. These values leave out spin–orbit coupling, which narrows the ground state's gap by 0.26 eV. DD-RSH-CAM's share of exact exchange falls from 100% at short range to 17% at long range, which is the inverse of the crystal's electronic permittivity, and is half way between at 0.4 Å.", "Only the nearest neighbours are listed, so longer bonds may be left out.", "The remaining notes are on the crystal's structure and ground state.", "The gap in r²SCAN+rVV10 is typically 20 to 30% too narrow, by our tests.", "With spin–orbit coupling a gap in r²SCAN+rVV10 is usually too narrow, so it needn't be nearer the real one than the gap without."], "caution": "Some of these results are doubtful; see the notes after them.", "structure": {"cell": {"a": 4.409, "c": 21.656}, "sites": [["Mg", "3a", 0, 0, 0], ["Cd", "3a", 0, 0, 0.4864], ["Te", "3a", 0, 0, 0.8709], ["Se", "3a", 0, 0, 0.364]], "relaxed_in": "r²SCAN+rVV10", "starting_structure": "a calculated one from the Alexandria database"}, "values": {"host_band_gap_eV": 2.35, "stable_charges": [2, 0, -1], "further_charges_may_be_stable": true, "transition_levels": [{"charges": "+2/0", "above_valence_band_eV": 1.06, "below_conduction_band_eV": 1.29}, {"charges": "0/-1", "above_valence_band_eV": 2.31, "below_conduction_band_eV": 0.04}]}, "ground_state": {"method": "r²SCAN+rVV10", "program": "our DFT code", "energy_above_hull_meV_per_atom": 72, "magnetic_order": "none"}, "notes_on_the_results": {"notes": ["As the Fermi level rises through the gap, the defect's charge goes from +2 to 0, then −1. (+2/0) lies 1.06 eV above the valence-band top and 1.29 eV below the conduction-band bottom. It takes more than one electron at once, and there the charge +1 lies at most 1.06 eV higher (which is what a free hole adds to the charge of 0), so the size of any negative U isn't known. (0/−1) lies 2.31 eV above the valence-band top and 0.04 eV below the conduction-band bottom.", "Counting from the valence-band top, the study from r²SCAN+rVV10's energies, in HSE06's gap of 1.8 eV, has (+2/0) at 0.52 eV. That puts (+2/0) 1.31 eV below HSE06's conduction-band bottom.", "At a charge of +2, its 3 nearest Mg (at first 2.63 Å away) move about 0.9 Å outwards, and its nearest Cd (at first 2.65 Å away) moves about 0.8 Å outwards. At a charge of 0, one Cd atom nearby moves 1.1 Å towards the site, and then has 3 Te at 3.02 Å and 3 Mg at 3.37 to 3.41 Å. At a charge of −1, with one unpaired electron and 53% of the atoms' spin on two Mg and one Cd, one Cd atom nearby moves 1.3 Å towards the site, and then has 3 Mg at 3.07 to 3.23 Å and 3 Te at 3.07 to 3.23 Å.", "The study in r²SCAN has these doubts, which the hybrid hasn't tested. With the Fermi level at the conduction-band bottom, Te on Se's site and a distant vacancy of Te together cost 0.9 eV less, so there this vacancy may turn into such a pair.", "The level (0/−1) lies so near the conduction-band bottom that the charge −1 may not be stable."]}, "run_times": {"this_property": ["Our DFT code, r²SCAN DFPT permittivity and Born charges with their ground state (4 atoms, 196 k-points, further k-points of its own for the field's response): 46 s on 4 vCPUs (AMD EPYC).", "Our DFT code, RPA@r²SCAN dielectric matrix at one q-point with its ground state (4 atoms, 4 k-points, 1,091 empty bands, 150 eV screening cutoff): 9 s on 16 vCPUs (AMD EPYC).", "Our DFT code, DD-RSH-CAM single point (4 atoms, 108 k-points): 28 s on 16 vCPUs (AMD EPYC).", "Our DFT code, r²SCAN single point, 2 runs (4 atoms): 7 s (108 k-points) and 10 s (338 k-points) on 4 vCPUs (AMD EPYC).", "Our DFT code, r²SCAN single point with band energies, 2 runs (4 atoms, 108 k-points): 6 s (bands at 3 k-points) and 11 s (bands at 68 k-points) on 4 vCPUs (AMD EPYC).", "Our DFT code, HSE06 single point (4 atoms, 108 k-points): 18 s on 16 vCPUs (AMD EPYC).", "Our DFT code, r²SCAN single point with band energies (4 atoms, 196 k-points, bands at 4 k-points): 11 s on 4 vCPUs (Intel Xeon Platinum 8124M).", "Our DFT code, r²SCAN DFPT Γ-point phonons, permittivity and Born charges with their ground state (4 atoms, 108 k-points, 256-point k-mesh for the density and further k-points of its own for the field's response): 78 s on 4 vCPUs (Intel Xeon 6975P-C).", "pydefect, finite-size charge corrections, 16 runs: 2 to 3 s each on 4 vCPUs, summing to 37 s.", "Its runs, timed or not, include those on the perfect crystal, and the semilocal search for the defect's structures."]}}